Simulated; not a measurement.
{"formula": "Ba2InSbSe5", "space_group": "Cmc2_1", "property": "point defect", "of": {"defect": "In vacancy"}, "method": {"name": "HSE06 supercell at one k-point, with the atoms held where r²SCAN+rVV10 left them after a search in PBEsol, and corrected for its size", "program": "VASP 6.6.1, with our DFT code for the band gap and the permittivities, and pydefect 0.10.1 for the correction"}, "notes": ["The remaining notes are on the crystal's structure and ground state.", "Without spin–orbit coupling, a narrow gap in r²SCAN+rVV10 of a compound of Sb, Te, Hg or Tl can be too wide as well as too narrow."], "caution": "Some of these results are doubtful; see the notes after them.", "structure": {"cell": {"a": 4.304, "b": 19.022, "c": 13.157}, "sites": [["Ba", "4a", 0, 0.1134, 0], ["Ba", "4a", 0, 0.1297, 0.3788], ["In", "4a", 0, 0.4393, 0.2418], ["Sb", "4a", 0, 0.218, 0.6658], ["Se", "4a", 0, 0.0439, 0.6306], ["Se", "4a", 0, 0.2836, 0.0252], ["Se", "4a", 0, 0.3104, 0.3213], ["Se", "4a", 0, 0.3545, 0.687], ["Se", "4a", 0, 0.4963, 0.9121]], "relaxed_in": "r²SCAN+rVV10", "starting_structure": "a measured one from the Crystallography Open Database"}, "values": {"stable_charges": null, "transition_levels": null}, "ground_state": {"method": "r²SCAN+rVV10", "program": "our DFT code", "energy_above_hull_meV_per_atom": 0, "magnetic_order": "none"}, "notes_on_the_results": {"notes": ["By its imaginary polar vibration the perfect crystal would distort at 0 K, and these numbers are for the undistorted form.", "Charges from +3 to −3 were calculated, in a supercell of 54 atoms whose images lie 11.5 Å apart. There, at one mean-value k-point, away from Γ, VASP relaxed 46 defect structures with PBEsol, and then, with r²SCAN+rVV10, the best at each charge that the defect held. A relaxation stops, often at its first step in the second functional, once it is predicted to gain under 4 meV more in the first or 8 meV in the second, and that gain is counted. One that runs out of steps may have up to 50 meV left. The size correction (after Kumagai and Oba) uses a static permittivity taken as 15 to over 200 by axis. In our DFT code's perturbation theory with r²SCAN a polar vibration is imaginary, at 38i cm⁻¹, so the crystal has no static permittivity of its own, and that vibration is taken as real and very soft.", "VASP then ran HSE06 on six of the defect's structures and on the perfect cell, with the atoms held. Those are the states that were stable in r²SCAN or might become so, and the hybrid hasn't tested any other charge. The valence-band top is the perfect cell's highest level, moved by r²SCAN's step from its k-point to the true top, and the gap of 1.5 eV is HSE06's by our DFT code. These values leave out spin–orbit coupling, which narrows the ground state's gap by 0.03 eV.", "Its levels in HSE06 aren't settled, since not every run finished soundly.", "Counting from the valence-band top, the study from r²SCAN+rVV10's energies, in the same gap, has (+3/+1) at 0.14 eV; (+1/−3) unsettled at 0.47 eV.", "These further numbers aren't settled. By HSE06's own states, at +3, +1, −1, −2 and −3, the metastable (−2/−3) lies 0.22 eV above the valence-band top, (+3/+1) lies 0.30 eV above the valence-band top and (+1/−3) lies 0.61 eV above the valence-band top."], "on_the_method": {"known_error": "This sort of defect wasn't checked systematically, but donors' levels deeper than 0.1 eV were 0.3 eV from measured ones on average, and anion vacancies' 0.5 eV."}}, "run_times": {"this_property": ["Our DFT code, r²SCAN single point, 2 runs (18 atoms): 50 s (20 k-points) and 2.4 min (80 k-points) on 4 vCPUs (Intel Xeon).", "Our DFT code, r²SCAN single point with band energies, 2 runs (18 atoms, 20 k-points): 12 s (bands at 21 k-points) and 18 s (bands at 49 k-points) on 16 vCPUs (AMD EPYC).", "Our DFT code, r²SCAN single point with band energies (18 atoms, 20 k-points, bands at 17 k-points): 2.0 min on 4 vCPUs (Intel Xeon).", "Our DFT code, HSE06 single point with band energies (18 atoms, 40 k-points, bands at 2 k-points): 6.8 min on 32 vCPUs (AMD EPYC).", "Our DFT code, r²SCAN single point with band energies (18 atoms, 60 k-points, bands at 4 k-points): 43 s on 4 vCPUs (AMD EPYC).", "Our DFT code, r²SCAN DFPT Γ-point phonons, permittivity and Born charges with their ground state (18 atoms, 40 k-points, further k-points of its own for the field's response): 3.2 min on 16 vCPUs (AMD EPYC).", "Our DFT code, r²SCAN DFPT Γ-point phonons with their ground state (18 atoms, 120 k-points): 3.2 min on 16 vCPUs (AMD EPYC).", "pydefect, finite-size charge corrections, 65 runs: 2 to 11 s each on 4 vCPUs, summing to 3.9 min.", "Its runs, timed or not, include those on the perfect crystal, and the semilocal search for the defect's structures."]}}